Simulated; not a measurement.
{"formula": "Hf4Zn3Ga", "space_group": "Pmm2", "property": "orbital make-up of the electronic states", "method": {"name": "r²SCAN, with Löwdin's projections of the states", "program": "our DFT code", "known_error": "In our tests on 61 crystals, our DFT code and VASP agreed within 0.05 eV on a centre and 1 point on a share nine times in ten, but another choice of orbitals often changes a share by 10 to 60% of itself, and typically moves a centre by 0.1 eV, or by 0.3 for an early metal's d and 0.7 for a metal's p."}, "notes": ["Our DFT code projects the states on free atoms' orbitals, made orthogonal by Löwdin's method, and our own script averages over energy, so counts and shares are approximate.", "A shell's centre is the mean energy of the middle 80% of its filled states, over all its element's atoms, and its marks are the means around their 10% and 90% points. Its count includes its share of the bonds, so a formally empty shell has one too.", "In our tests against measurement (in arXiv:1505.05245 and arXiv:2007.11150), r²SCAN put the d states of Zn and Cd 1.6 to 3.2 eV too high.", "Energies are from the Fermi level, and states are counted down to −17 eV. A shell may have gaps between its marks, so its centre is a mean and needn't be a level. Weight in a distant band can pull a mark far out, and the centre too.", "Densities of states are of both spins, and are converged to about 5%, except beside narrow peaks and in dips. Those at the Fermi level are averaged over about 0.1 eV, so beside a steep edge they take in its tail.", "The rest of the states lies in shells that aren't named, such as most elements' outer s, or in no orbital, as between the atoms. Most metals' empty p shells aren't projected on, so their neighbours' counts and shares take in part of that weight.", "These states are calculated without spin–orbit coupling, which would split Hf 5d."], "structure": {"cell": {"a": 3.326, "b": 4.076, "c": 10.715}, "sites": [["Hf", "1a", 0, 0, 0], ["Hf", "1b", 0, 0.5, 0.3296], ["Hf", "1c", 0.5, 0, 0.5019], ["Hf", "1d", 0.5, 0.5, 0.8278], ["Zn", "1a", 0, 0, 0.7332], ["Zn", "1b", 0, 0.5, 0.5966], ["Zn", "1c", 0.5, 0, 0.2352], ["Ga", "1d", 0.5, 0.5, 0.0964]], "relaxed_in": "r²SCAN", "starting_structure": "a calculated one from the Alexandria database"}, "values": {"filled_shells": {"Hf 5d": {"electrons_per_atom": 3.3, "centre_eV": -1.68, "lower_mark_eV": -5.3, "upper_mark_eV": -0.2}, "Zn 3d": {"electrons_per_atom": 9.9, "centre_eV": -7.32, "lower_mark_eV": -7.7, "upper_mark_eV": -6.9}, "Ga 4s": {"electrons_per_atom": 1.2, "centre_eV": -6.96, "lower_mark_eV": -9.1, "upper_mark_eV": -3.3}, "Ga 4p": {"electrons_per_atom": 2.7, "centre_eV": -2.78, "lower_mark_eV": -6.5, "upper_mark_eV": -0.7}}, "states_at_the_fermi_level_per_eV_per_atom": 0.68, "mean_states_per_eV_per_atom_in_ranges_from_the_fermi_level": {"−1.5 to 0 eV": 0.81, "−0.3 to 0 eV": 0.87, "0 to 0.3 eV": 0.64, "0 to 1.5 eV": 0.51}, "shares_at_the_fermi_level_percent": {"Hf 5d": 80, "Ga 4p": 4, "Zn 3d": 2, "the rest": 14}, "states_at_the_fermi_level_per_eV_per_atom_of_its_element": {"Hf 5d": 1.08, "Zn 3d": 0.027, "Ga 4s": 0.023, "Ga 4p": 0.22}}, "ground_state": {"method": "r²SCAN", "program": "our DFT code", "energy_above_hull_meV_per_atom": 36, "magnetic_order": "none"}, "notes_on_the_results": {"notes": ["Within 1.5 eV of the Fermi level the density of states, per eV and atom and averaged over about 0.1 eV, is highest (1.12) at −0.35 eV. It stays above half of that from −1.73 to +0.47 eV, which reaches beyond those 1.5 eV. Within 1.5 eV of the Fermi level it is lowest (0.32) at the upper end of that range."]}, "run_times": {"this_property": ["Our DFT code, r²SCAN single point with density of states (8 atoms, 396 k-points, 1,920-point k-mesh for the density of states): 51 s on 16 vCPUs (AMD EPYC)."]}}